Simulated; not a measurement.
{"material": "amorphous Hf₀.₈Si₀.₂O₂ on monolayer WSe₂", "family": "amorphous insulators on monolayer channels", "design": {"channel": "WSe2", "host": "Hf", "guest": "Si", "share": 0.2, "nitrogen": 0}, "what": "one periodic stack of amorphous Hf₀.₈Si₀.₂O₂ and monolayer WSe₂, with two interfaces", "formula": "Hf32W12H8O84Se24Si8", "method": "A stack is periodic, with one perfect trigonal prismatic sheet of 12 formula units between the two faces of a film of the insulator. The film was melted and quenched alone by the learned potential PET-MAD, with every mass set to 25 u, and four hydrogens on each face, which extra anions balance (two H₂O in an oxide). Restraints kept it within 21 Å, the anions apart, and each hydrogen on an anion near its face. That potential, with D3's dispersion, laid the sheet on the film and set the stack's height. Then r²SCAN+rVV10 relaxed its atoms for up to about eight steps at Γ, and r²SCAN at one other k-point lined up the sheet and the film's middle by the potentials at their atoms. The insulator's edges are medians over 6 cells of the glass alone, which PET-MAD quenched and r²SCAN relaxed. They are from PBE0 with 1/ε∞ of exact exchange, in one snapshot of PET-MAD's zero-point and 300 K vibrations. The sheet is cut from the 2H crystal, as r²SCAN+rVV10 relaxes that. Its edges are the free sheet's in HSE06, each moved as spin–orbit coupling moves r²SCAN's. The code is our DFT code, but for the crystal, the spin–orbit shifts and the glass's ε∞, which are VASP's.", "check_against_measurements": {"summary": "This method failed its check, against 20 barriers for holes by photoemission on MoS₂ and WS₂ of one or more layers. A change of insulator was 1.31 eV off (root mean square), where 0.5 was allowed and predicting no change gives 1.28. The values were 1.0 eV off, and the worst, one each of TiO₂ and ZnO, 2.5 eV. Three changes of channel on silica were 0.95 eV off, against 0.57. Six conduction edges by internal photoemission were from 0.4 eV too low to 1.4 eV too high. These figures are from before hydrogen was tethered to the anions in the melt. The channel's gap, which the barrier for electrons subtracts, is unchecked, as are the density, the permittivity and the bonds.", "properties": {}}, "caveats": ["The barriers rest on the dipoles of the film's faces, which the potential and the assumed amount of hydrogen set, and the standard errors leave that out. The potential feels no long-range field, and nothing keeps a film unpolarised. So a stack's barriers are for the film's middle, between faces whose own can differ by 2 eV. An insulator that is grown on a sheet may meet it quite differently, and its screening of the sheet's gap isn't included.", "A stack has a gap if r²SCAN gives it over 0.3 eV at its one k-point. The others are averaged in, and the mean is unsound if they are the majority.", "By our own rule, a cell is partly crystallised if its cations' strongest Bragg peak is over half a perfect crystal's. Glassy ones have 0.15 to 0.4 of it, and some lie between.", "The hybrid's gaps of these glasses can miss those of real films by about 2 eV either way. Silica's is 9.9 eV against a measured 8.9 (Afanas'ev and Stesmans, 2000).", "The quick quench leaves defects in some films, such as molecules of water, or silicon with under four anions."], "this_stack": {"electron_barrier_ev": 1.552, "hole_barrier_ev": 3.283, "r2scan_gap_at_one_k_point_ev": 2.279}, "mean_of_all_stacks": {"electron_barrier_ev": 1.474, "hole_barrier_ev": 3.362, "percent_with_a_gap": 100.0}, "partly_crystallised": false, "strongest_bragg_peak_of_the_cations": 0.191, "closest_pair_across_without_hydrogen": {"atoms": "Se–O", "angstrom": 2.99}, "hydrogens_on_no_anion": 0, "oxygens_with_two_or_more_hydrogens": 0, "silicons_with_under_four_anions": 0, "quench_ps": 14.1, "structure_from_learned_potential": {"lattice_angstrom": [[11.424, 0.0, 0.0], [-5.712, 9.894, 0.0], [0.0, 0.0, 24.867]], "sites_fractional": [["W", 0.1594, 0.6575, 0.0634], ["Se", 0.825, 0.3235, 0.9969], ["Se", 0.8249, 0.3246, 0.1306], ["W", 0.3251, 0.9897, 0.064], ["Se", 0.9922, 0.657, 0.9966], ["Se", 0.9928, 0.658, 0.1296], ["W", 0.1572, 0.1557, 0.0636], ["Se", 0.8255, 0.8242, 0.9965], ["Se", 0.8247, 0.8231, 0.1303], ["W", 0.3247, 0.49, 0.0635], ["Se", 0.9915, 0.157, 0.9968], ["Se", 0.9911, 0.1567, 0.1307], ["W", 0.492, 0.8246, 0.0633], ["Se", 0.1583, 0.4897, 0.9968], ["Se", 0.1588, 0.4905, 0.1305], ["W", 0.4911, 0.3227, 0.0637], ["Se", 0.1591, 0.9904, 0.9967], ["Se", 0.1581, 0.9896, 0.1308], ["W", 0.6585, 0.6576, 0.0633], ["Se", 0.3242, 0.3224, 0.9971], ["Se", 0.3238, 0.3222, 0.1297], ["W", 0.8249, 0.9903, 0.0637], ["Se", 0.4914, 0.6566, 0.9964], ["Se", 0.4918, 0.6581, 0.1296], ["W", 0.6584, 0.1566, 0.0639], ["Se", 0.3253, 0.824, 0.9964], ["Se", 0.3255, 0.8233, 0.1308], ["W", 0.8253, 0.4906, 0.0635], ["Se", 0.4915, 0.1564, 0.997], ["Se", 0.4919, 0.1569, 0.1309], ["W", 0.9921, 0.8242, 0.0634], ["Se", 0.6579, 0.4897, 0.9968], ["Se", 0.6581, 0.4907, 0.1301], ["W", 0.9913, 0.3235, 0.0639], ["Se", 0.659, 0.9908, 0.9965], ["Se", 0.6583, 0.99, 0.1307], ["Hf", 0.5658, 0.8897, 0.3176], ["O", 0.2322, 0.9354, 0.7228], ["O", 0.4372, 0.7957, 0.4751], ["Si", 0.9078, 0.044, 0.5017], ["O", 0.4422, 0.4846, 0.2278], ["O", 0.645, 0.5132, 0.4176], ["O", 0.4856, 0.1108, 0.3618], ["O", 0.1718, 0.6708, 0.4073], ["Hf", 0.366, 0.0497, 0.6694], ["Hf", 0.2406, 0.3232, 0.412], ["O", 0.8488, 0.2664, 0.4908], ["Hf", 0.9676, 0.604, 0.4295], ["O", 0.6358, 0.7085, 0.4557], ["O", 0.4618, 0.9355, 0.6526], ["O", 0.8447, 0.6201, 0.4878], ["Hf", 0.9273, 0.5399, 0.6537], ["O", 0.5654, 0.0619, 0.5458], ["Si", 0.6997, 0.1825, 0.2947], ["O", 0.2065, 0.2108, 0.749], ["O", 0.5112, 0.4348, 0.6486], ["O", 0.2435, 0.9302, 0.6055], ["Hf", 0.3501, 0.0107, 0.3019], ["Hf", 0.3472, 0.7254, 0.6434], ["Hf", 0.2608, 0.3526, 0.8132], ["O", 0.2392, 0.5117, 0.8001], ["O", 0.2697, 0.1106, 0.5251], ["O", 0.2617, 0.3287, 0.5879], ["Si", 0.5704, 0.3299, 0.6524], ["O", 0.0232, 0.1844, 0.5302], ["Si", 0.5036, 0.0888, 0.4246], ["Hf", 0.0471, 0.8198, 0.7451], ["Hf", 0.4792, 0.1736, 0.5292], ["Hf", 0.2545, 0.6451, 0.4784], ["O", 0.0105, 0.6886, 0.5905], ["O", 0.5642, 0.056, 0.2685], ["O", 0.7555, 0.8916, 0.6372], ["O", 0.5509, 0.699, 0.8264], ["O", 0.6222, 0.6985, 0.7061], ["Hf", 0.8332, 0.2117, 0.4161], ["O", 0.0884, 0.4909, 0.3058], ["O", 0.9452, 0.4239, 0.7145], ["Hf", 0.028, 0.0786, 0.7773], ["O", 0.2884, 0.5347, 0.4201], ["O", 0.9624, 0.9372, 0.7086], ["O", 0.4044, 0.4439, 0.7496], ["O", 0.1464, 0.6346, 0.6649], ["O", 0.8897, 0.1332, 0.7447], ["O", 0.6203, 0.053, 0.4361], ["O", 0.2557, 0.1547, 0.6509], ["O", 0.1241, 0.8262, 0.5117], ["O", 0.2463, 0.401, 0.3313], ["Hf", 0.0391, 0.2752, 0.3059], ["Hf", 0.0268, 0.8327, 0.3325], ["Hf", 0.0088, 0.3678, 0.5343], ["Hf", 0.1463, 0.5465, 0.7378], ["O", 0.3756, 0.1818, 0.2719], ["O", 0.6858, 0.3158, 0.3104], ["O", 0.8621, 0.4098, 0.3917], ["O", 0.5202, 0.7795, 0.5982], ["O", 0.1427, 0.1308, 0.4281], ["O", 0.5666, 0.2446, 0.4452], ["Hf", 0.8987, 0.4672, 0.3042], ["O", 0.8518, 0.0495, 0.4424], ["O", 0.2118, 0.9777, 0.3598], ["O", 0.5695, 0.4917, 0.3215], ["O", 0.491, 0.2031, 0.6085], ["O", 0.7334, 0.6705, 0.5702], ["Hf", 0.1703, 0.9822, 0.4503], ["Hf", 0.1545, 0.1194, 0.5831], ["Hf", 0.9372, 0.2608, 0.6737], ["O", 0.3797, 0.2949, 0.3723], ["O", 0.365, 0.0086, 0.4575], ["O", 0.02, 0.914, 0.8063], ["Hf", 0.6343, 0.5456, 0.5019], ["Hf", 0.5888, 0.6586, 0.628], ["Hf", 0.6336, 0.9885, 0.6024], ["O", 0.873, 0.5455, 0.2396], ["O", 0.8193, 0.8047, 0.3453], ["O", 0.1689, 0.2566, 0.2516], ["O", 0.6367, 0.8588, 0.384], ["O", 0.3829, 0.5654, 0.6532], ["Hf", 0.3748, 0.3548, 0.2872], ["O", 0.9783, 0.9484, 0.5006], ["O", 0.5854, 0.3721, 0.5305], ["O", 0.3497, 0.7091, 0.7272], ["O", 0.7526, 0.1397, 0.6489], ["O", 0.3509, 0.3717, 0.4806], ["O", 0.954, 0.8814, 0.2643], ["O", 0.9972, 0.1291, 0.6401], ["O", 0.8602, 0.2719, 0.2722], ["O", 0.9524, 0.6372, 0.3442], ["Hf", 0.2685, 0.6118, 0.3489], ["O", 0.3647, 0.8247, 0.3219], ["O", 0.7013, 0.8771, 0.2699], ["O", 0.4833, 0.5524, 0.5503], ["O", 0.7591, 0.9667, 0.5327], ["O", 0.468, 0.6689, 0.3308], ["O", 0.2214, 0.4786, 0.5248], ["Si", 0.9132, 0.9628, 0.6508], ["Hf", 0.6299, 0.8849, 0.4645], ["O", 0.5048, 0.2292, 0.7041], ["O", 0.3915, 0.3931, 0.871], ["Si", 0.17, 0.7955, 0.5706], ["O", 0.917, 0.6691, 0.7003], ["O", 0.1685, 0.8577, 0.2679], ["Hf", 0.4721, 0.6409, 0.7541], ["O", 0.0922, 0.6745, 0.7826], ["O", 0.9359, 0.0747, 0.3087], ["Hf", 0.6286, 0.667, 0.3732], ["O", 0.2567, 0.7199, 0.5636], ["O", 0.731, 0.416, 0.6435], ["O", 0.9653, 0.3878, 0.6076], ["O", 0.991, 0.9244, 0.6033], ["O", 0.0184, 0.8083, 0.4166], ["O", 0.0408, 0.5346, 0.491], ["O", 0.084, 0.2046, 0.8382], ["O", 0.7222, 0.105, 0.3447], ["Si", 0.3335, 0.4311, 0.5375], ["Hf", 0.5742, 0.348, 0.3727], ["Si", 0.8483, 0.9155, 0.2936], ["O", 0.146, 0.3811, 0.6969], ["Hf", 0.9215, 0.7714, 0.5431], ["O", 0.0266, 0.2817, 0.3873], ["Hf", 0.307, 0.3505, 0.6796], ["H", 0.1293, 0.868, 0.235], ["H", 0.5245, 0.5681, 0.234], ["H", 0.8565, 0.6183, 0.2317], ["H", 0.1354, 0.1769, 0.2295], ["H", 0.7929, 0.0765, 0.7463], ["H", 0.6444, 0.7355, 0.8353], ["H", 0.4662, 0.4843, 0.8735], ["H", 0.1475, 0.7082, 0.8144]]}, "structure_after_r2scan": {"lattice_angstrom": [[11.424, 0.0, 0.0], [-5.712, 9.894, 0.0], [0.0, 0.0, 24.867]], "sites_fractional": [["W", 0.1301, 0.6875, 0.0601], ["Se", 0.7966, 0.3539, 0.9927], ["Se", 0.7959, 0.3537, 0.127], ["W", 0.2967, 0.0214, 0.0599], ["Se", 0.9639, 0.6877, 0.9925], ["Se", 0.9637, 0.6896, 0.1263], ["W", 0.1292, 0.1873, 0.0594], ["Se", 0.7959, 0.8541, 0.9925], ["Se", 0.797, 0.8544, 0.127], ["W", 0.2961, 0.5203, 0.0603], ["Se", 0.9626, 0.1877, 0.9925], ["Se", 0.963, 0.1872, 0.1272], ["W", 0.4636, 0.8542, 0.0602], ["Se", 0.1299, 0.5207, 0.993], ["Se", 0.1295, 0.5206, 0.1276], ["W", 0.4622, 0.3537, 0.0598], ["Se", 0.1304, 0.0214, 0.9922], ["Se", 0.1295, 0.0211, 0.1269], ["W", 0.6299, 0.6877, 0.06], ["Se", 0.2957, 0.3543, 0.9925], ["Se", 0.2947, 0.3522, 0.1265], ["W", 0.7962, 0.0208, 0.0598], ["Se", 0.4628, 0.6871, 0.993], ["Se", 0.4633, 0.6874, 0.1274], ["W", 0.6295, 0.1872, 0.0599], ["Se", 0.2969, 0.8542, 0.993], ["Se", 0.297, 0.8548, 0.1273], ["W", 0.797, 0.5209, 0.0597], ["Se", 0.4629, 0.1876, 0.9926], ["Se", 0.4632, 0.1877, 0.1272], ["W", 0.9633, 0.855, 0.0593], ["Se", 0.6294, 0.5207, 0.9928], ["Se", 0.6304, 0.5205, 0.1268], ["W", 0.9629, 0.3541, 0.0601], ["Se", 0.6294, 0.0205, 0.9927], ["Se", 0.6303, 0.0211, 0.1273], ["Hf", 0.5749, 0.8839, 0.3189], ["O", 0.2407, 0.9249, 0.7224], ["O", 0.4451, 0.787, 0.4756], ["Si", 0.9166, 0.0372, 0.5028], ["O", 0.4421, 0.4792, 0.2287], ["O", 0.6523, 0.5038, 0.4183], ["O", 0.4916, 0.1026, 0.3625], ["O", 0.1793, 0.6651, 0.4082], ["Hf", 0.3756, 0.0428, 0.6702], ["Hf", 0.246, 0.3151, 0.4126], ["O", 0.8582, 0.2598, 0.4912], ["Hf", 0.9745, 0.5964, 0.4303], ["O", 0.641, 0.6989, 0.4565], ["O", 0.4676, 0.9268, 0.6525], ["O", 0.8526, 0.6138, 0.4888], ["Hf", 0.9373, 0.5334, 0.6548], ["O", 0.5756, 0.0553, 0.5474], ["Si", 0.707, 0.1755, 0.2952], ["O", 0.2133, 0.2024, 0.7505], ["O", 0.5206, 0.4272, 0.6502], ["O", 0.2503, 0.9308, 0.6045], ["Hf", 0.3568, 0.0029, 0.3025], ["Hf", 0.3552, 0.7156, 0.6438], ["Hf", 0.2704, 0.3425, 0.8142], ["O", 0.2521, 0.5051, 0.801], ["O", 0.2802, 0.1056, 0.5246], ["O", 0.2699, 0.3185, 0.5885], ["Si", 0.5802, 0.3224, 0.6529], ["O", 0.0315, 0.1776, 0.5312], ["Si", 0.5107, 0.0801, 0.4251], ["Hf", 0.0562, 0.8131, 0.7463], ["Hf", 0.489, 0.1661, 0.5295], ["Hf", 0.2613, 0.6384, 0.479], ["O", 0.0208, 0.6843, 0.5919], ["O", 0.5713, 0.0485, 0.2691], ["O", 0.7649, 0.8864, 0.6396], ["O", 0.5613, 0.7072, 0.8275], ["O", 0.623, 0.6884, 0.707], ["Hf", 0.8408, 0.204, 0.4165], ["O", 0.0966, 0.4839, 0.3067], ["O", 0.9545, 0.418, 0.7156], ["Hf", 0.0355, 0.0706, 0.7796], ["O", 0.2927, 0.5263, 0.4213], ["O", 0.9739, 0.9318, 0.7098], ["O", 0.4137, 0.4374, 0.7505], ["O", 0.1549, 0.6259, 0.6662], ["O", 0.8976, 0.1248, 0.7463], ["O", 0.6275, 0.0448, 0.4374], ["O", 0.266, 0.1481, 0.653], ["O", 0.1321, 0.819, 0.512], ["O", 0.2536, 0.3942, 0.3318], ["Hf", 0.0469, 0.2673, 0.3061], ["Hf", 0.0334, 0.8245, 0.3334], ["Hf", 0.0166, 0.3604, 0.5352], ["Hf", 0.1562, 0.5397, 0.7396], ["O", 0.3861, 0.1765, 0.2742], ["O", 0.6942, 0.3094, 0.3106], ["O", 0.8715, 0.4019, 0.3924], ["O", 0.5294, 0.7711, 0.5994], ["O", 0.1494, 0.123, 0.4285], ["O", 0.5736, 0.2362, 0.4454], ["Hf", 0.9081, 0.4606, 0.3047], ["O", 0.8601, 0.043, 0.4436], ["O", 0.2195, 0.9697, 0.361], ["O", 0.5769, 0.4836, 0.3221], ["O", 0.4981, 0.1976, 0.6086], ["O", 0.7413, 0.6629, 0.5716], ["Hf", 0.1784, 0.9752, 0.4505], ["Hf", 0.1672, 0.1091, 0.5847], ["Hf", 0.9451, 0.2538, 0.6753], ["O", 0.3861, 0.2889, 0.373], ["O", 0.3726, 0.9992, 0.4582], ["O", 0.0329, 0.9083, 0.8077], ["Hf", 0.643, 0.5379, 0.5022], ["Hf", 0.5948, 0.6475, 0.629], ["Hf", 0.6421, 0.98, 0.6041], ["O", 0.8893, 0.5377, 0.2392], ["O", 0.8268, 0.7961, 0.3463], ["O", 0.1742, 0.239, 0.2543], ["O", 0.6476, 0.8528, 0.3851], ["O", 0.3865, 0.5528, 0.6513], ["Hf", 0.3818, 0.349, 0.2877], ["O", 0.9852, 0.9398, 0.5014], ["O", 0.5965, 0.365, 0.5304], ["O", 0.3586, 0.6992, 0.7273], ["O", 0.7601, 0.1307, 0.6513], ["O", 0.3558, 0.3637, 0.4813], ["O", 0.9647, 0.8796, 0.266], ["O", 0.0078, 0.1243, 0.6416], ["O", 0.8683, 0.2627, 0.274], ["O", 0.9568, 0.6285, 0.3455], ["Hf", 0.2757, 0.6051, 0.3497], ["O", 0.3729, 0.8168, 0.3235], ["O", 0.7081, 0.8678, 0.2714], ["O", 0.4912, 0.5424, 0.5513], ["O", 0.7675, 0.9592, 0.5338], ["O", 0.4756, 0.661, 0.3335], ["O", 0.2301, 0.4734, 0.5268], ["Si", 0.923, 0.9581, 0.6522], ["Hf", 0.638, 0.8768, 0.4653], ["O", 0.5165, 0.2208, 0.7045], ["O", 0.4, 0.3617, 0.869], ["Si", 0.1791, 0.7922, 0.5712], ["O", 0.9265, 0.6622, 0.7011], ["O", 0.1743, 0.8461, 0.2703], ["Hf", 0.4799, 0.6344, 0.7582], ["O", 0.1006, 0.6674, 0.7839], ["O", 0.9396, 0.067, 0.3119], ["Hf", 0.6362, 0.6587, 0.3742], ["O", 0.2669, 0.7178, 0.5652], ["O", 0.7407, 0.4079, 0.6435], ["O", 0.9739, 0.3789, 0.6087], ["O", 0.9981, 0.9177, 0.6045], ["O", 0.0255, 0.8006, 0.4175], ["O", 0.0483, 0.5283, 0.4925], ["O", 0.0918, 0.1988, 0.8394], ["O", 0.7257, 0.0971, 0.346], ["Si", 0.3403, 0.4226, 0.5386], ["Hf", 0.5798, 0.3389, 0.3727], ["Si", 0.8557, 0.9087, 0.2953], ["O", 0.1543, 0.3741, 0.6992], ["Hf", 0.9286, 0.764, 0.5445], ["O", 0.0345, 0.2743, 0.3877], ["Hf", 0.3152, 0.3443, 0.6809], ["H", 0.1336, 0.843, 0.2359], ["H", 0.5214, 0.5673, 0.231], ["H", 0.8502, 0.5839, 0.2209], ["H", 0.1417, 0.1549, 0.2349], ["H", 0.8009, 0.0651, 0.7461], ["H", 0.6402, 0.7401, 0.8494], ["H", 0.4948, 0.4219, 0.8748], ["H", 0.1448, 0.694, 0.8184]]}, "definitions": "The barrier for holes is the channel's valence edge less the insulator's, and that for electrons is the insulator's conduction edge less the channel's. By our own rule, the glass's valence edge passes over one filled level for every 20 anions, which in oxides usually puts it 0.2 to 0.7 eV under the highest, and with nitrogen can put it further. Its conduction edge passes over up to as many empty levels that are spread over fewer than ten atoms.", "run_times": ["r²SCAN and HSE06 on the channel in our DFT code, 2 runs (3 to 12 atoms): 24 to 45 s each on 16 vCPUs (AMD EPYC, Intel Xeon).", "melt, quench and vibrations of the glass with PET-MAD, 6 runs (105 atoms): 2,193 to 2,435 s each on 4 vCPUs (AMD EPYC).", "r²SCAN relaxation of the glass in our DFT code, 6 runs (105 atoms): 224 to 977 s each on 16 vCPUs (AMD EPYC, Intel Xeon).", "levels of the glass in our DFT code, once with HSE06 and twice with dielectric-dependent PBE0, 6 runs (105 atoms): 405 to 776 s each on 16 vCPUs (AMD EPYC, Intel Xeon).", "melt and quench of the film with PET-MAD, 16 runs (132 atoms): 1,550 to 3,351 s each on 4 vCPUs (AMD EPYC).", "relaxation of the sheet on the film with PET-MAD and D3, 16 runs (168 atoms): 387 to 884 s each on 4 vCPUs (AMD EPYC).", "r²SCAN+rVV10 relaxation of the stack in our DFT code, 15 runs (168 atoms): 100 to 203 s each on 16 vCPUs (AMD EPYC, Intel Xeon).", "r²SCAN+rVV10 relaxation of the stack in our DFT code, with no result as it stopped with an error, 2 runs: 233 to 265 s each on 16 vCPUs (AMD EPYC, Intel Xeon)."]}